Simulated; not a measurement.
{"formula": "Ge3Sb2O9", "space_group": "P6_3/m", "property": "dielectric response", "method": {"name": "r²SCAN perturbation theory for the field, and r²SCAN+rVV10 finite displacements for the vibrations, at 0 K", "program": "dft", "known_error": "In our tests against measurements, in r²SCAN, electronic permittivities of main-group and closed-shell compounds were typically 4% too high (65 crystals), and static ones under 20 were 4% off (85, mostly measured at room temperature)."}, "notes": ["The indices and the reflectance, at normal incidence, hold well below the gap and above the vibrations, and the polarisability is by Clausius and Mossotti's relation. A single permittivity is a mean over directions, and the single index and the reflectance follow from the mean electronic permittivity. The principal indices are listed lowest first, and the birefringence is their spread.", "Tensors have x along a and y in the plane of a and b, and a Born tensor is that of the atom at its site's listed position, with a row for each direction of the field. An element's sites are numbered in the structure's order.", "The listed frequencies are harmonic, at Γ and transverse, with each degenerate set given once. Stability away from Γ wasn't calculated.", "The values leave out spin–orbit coupling.", "The remaining notes are on the crystal's structure and ground state.", "The gap in r²SCAN+rVV10 is typically 20 to 30% too narrow, by our tests."], "structure": {"cell": {"a": 7.061, "c": 9.54}, "sites": [["Ge", "6h", 0.0815, 0.29, 0.25], ["Sb", "4f", "1/3", "2/3", 0.5184], ["O", "6h", 0.2649, 0.1917, 0.25], ["O", "12i", 0.0976, 0.433, 0.0985]], "relaxed_in": "r²SCAN+rVV10", "starting_structure": "a measured one from the Crystallography Open Database"}, "values": {"static_permittivity": 8.31, "electronic_permittivity": 3.55, "ionic_permittivity": 4.76, "refractive_index": 1.88, "principal_refractive_indices": [1.839, 1.906, 1.906], "birefringence": 0.067, "reflectance_below_the_gap": 0.094, "electronic_polarisability_Å3_per_formula_unit": 22.6, "static_permittivity_tensor": [[9.04, 0, 0], [0, 9.04, 0], [0, 0, 6.87]], "electronic_permittivity_tensor": [[3.63, 0, 0], [0, 3.63, 0], [0, 0, 3.38]], "born_charges_e": [{"site": "Ge", "mean": 3.54, "tensor": [[3.28, -0.12, 0], [-0.56, 3.93, 0], [0, 0, 3.41]]}, {"site": "Sb", "mean": 3.74, "tensor": [[3.98, -0.16, 0], [0.16, 3.98, 0], [0, 0, 3.26]]}, {"site": "O1", "mean": -1.94, "tensor": [[-2.34, 0.8, 0], [0.93, -2.32, 0], [0, 0, -1.17]]}, {"site": "O2", "mean": -2.04, "tensor": [[-1.68, -0.43, 0.16], [-0.38, -2.24, 1.25], [-0.14, 0.83, -2.2]]}], "infrared_active_frequencies_cm-1": [112, 149, 209, 240, 268, 296, 374, 443, 536, 779, 832, 908], "permittivity_that_each_adds": [0.11, 0.64, 0.86, 0.65, 0.73, 0.07, 0.52, 0.08, 0.31, 0.51, 0.26, 0.03], "other_optical_frequencies_cm-1": [66, 69, 69, 76, 96, 102, 123, 125, 130, 148, 159, 173, 182, 189, 215, 227, 227, 245, 256, 276, 282, 316, 374, 375, 401, 402, 416, 423, 441, 441, 514, 514, 541, 776, 794, 800, 835, 835, 881, 890, 906, 909], "highest_polar_longitudinal_frequency_cm-1": 928}, "ground_state": {"method": "r²SCAN+rVV10", "program": "dft", "energy_above_hull_meV_per_atom": 54, "magnetic_order": "none"}, "notes_on_the_results": {"notes": ["Of the 4.76 that the ions add to the mean permittivity, 0.86 comes from the vibration at 209 cm⁻¹ (kinetic energy 47% Ge and 44% O), 0.73 from that at 268 cm⁻¹ (74% O and 19% Ge) and 0.65 from that at 240 cm⁻¹ (61% O and 37% Sb). The lowest vibration that adds 0.1 or more is at 112 cm⁻¹ (86% O), and adds 0.11. The polar vibrations' mean frequency, weighted by what each adds and taken over inverse squares, is 236 cm⁻¹.", "The lowest optical vibration's kinetic energy is 48% O, 31% Sb and 21% Ge, and the highest one's 97% O.", "The structure's symmetry forbids piezoelectricity."]}, "run_times": {"this_property": ["r²SCAN+rVV10 finite-difference Γ-point phonons with their ground state (28 atoms, 48 k-points): 2.8 min on 16 vCPUs (AMD EPYC).", "r²SCAN DFPT permittivity and Born charges with their ground state (28 atoms, 48 k-points, further k-points of its own for the field's response): 24 s on 16 vCPUs (AMD EPYC).", "Together these used 51 vCPU-minutes."]}}